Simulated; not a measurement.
{"formula": "Na3Ba2UO6", "space_group": "C2/m", "property": "refractive index and optical absorption", "method": {"name": "r²SCAN+U by independent particles, moved to HSE06's gap, without excitons, local fields, phonons or spin–orbit coupling", "program": "dft", "known_error": "We have no test on magnets, and in our tests on 54 other crystals with direct gaps over 1.2 eV, it missed the refractive index measured below the gap by 3% on average."}, "notes": ["In a magnet one shift for all transitions is crude, and those within an ion's own shell, which colour many such crystals, are missing. With uranium, spin–orbit coupling could lower the edge by anything from almost nothing to about 1.2 eV, and no value from this spectrum is corrected for that. If p, d or f levels of uranium form a band edge, spin–orbit coupling mixes them, which can brighten a weak or forbidden transition, though not one that parity forbids, and can shrink the spread between polarisations. r²SCAN+U misplaces the f levels of uranium, so the transitions from or to them are unreliable.", "Spin–orbit coupling, which is left out, splits a partly filled f shell, and may change the gap and this spectrum markedly.", "The onsets share the error of HSE06's gap. We have no test on such magnets, and in our tests on four magnetic dioxides of actinides HSE06 missed the measured gap by 0.3 eV on average.", "Coordinates of k are in the reciprocal axes of the conventional cell.", "The remaining notes are on the crystal's structure and ground state.", "The ground state's moments on uranium are the spins alone, without the orbital moments that spin–orbit coupling brings. The real moments on uranium, and their order, may be quite different, or they may vanish.", "In our tests on UO₂, CeO₂ and CeF₃, the gap in r²SCAN+U was about 1 to 3 eV too narrow (against the measured gaps in Chen and Kaltsoyannis, J. Phys. Chem. C 126, 11426, 2022; Lukens et al., Chemical Science, 2023; and Itoh et al., Journal of Luminescence, 2009).", "With spin–orbit coupling a gap in r²SCAN+U is usually too narrow, so it needn't be nearer the real one than the gap without.", "r²SCAN+U can choose the wrong magnetic order, or give one to a crystal that really has none."], "caution": "Some of these results are doubtful; see the notes after them.", "structure": {"cell": {"a": 6.38, "b": 11.572, "c": 5.912, "beta": 109.72}, "sites": [["Na", "2a", 0, 0, 0], ["Na", "4g", 0, 0.3685, 0], ["Ba", "4h", 0, 0.1703, 0.5], ["U", "2d", 0, 0.5, 0.5], ["O", "4i", 0.2775, 0, 0.7111], ["O", "8j", 0.2046, 0.3656, 0.7251]], "relaxed_in": "r²SCAN+U (U = 1 eV on uranium)", "starting_structure": "a calculated one from the Alexandria database"}, "values": {"refractive_index_at_long_wavelengths": 1.83, "electronic_permittivity": 3.36, "refractive_index_at_589_nm": 1.87, "refractive_index_at_589_nm_by_polarisation": {"nearly perpendicular to the ab plane": 1.81, "at 4° from a": 1.89, "along b": 1.9}, "birefringence_at_long_wavelengths": 0.084, "birefringence_at_589_nm": 0.092, "abbe_number": 32, "onset_of_direct_absorption_at_1_per_μm_eV": 3.91, "onset_above_band_gap_eV": 0.45, "onset_of_direct_absorption_at_10_per_μm_eV": 5.51, "direct_absorption_at_589_nm_per_μm": 0, "efficiency_of_an_ideal_solar_cell_0.5_μm_thick_by_direct_absorption_percent": 0.2}, "ground_state": {"method": "r²SCAN+U", "program": "dft", "energy_above_hull_meV_per_atom": 42, "magnetic_order": "ferromagnetic", "kind_of_order_is_decided_in_this_method": false}, "notes_on_the_results": {"notes": ["Every transition is moved up by 1.03 eV, which makes the least direct gap 3.47 eV, as in HSE06. That is also its band gap.", "The transition across r²SCAN+U's least direct gap, at a point near k = (0, 0.6, 0), is forbidden or nearly so: its Kane energy 2|p|²/m is under 0.01 eV. The first transition at that point whose mean Kane energy is 1 eV or more lies 2.84 eV higher.", "Direct absorption that is under 1 per μm, but can still matter in a thick piece, begins at the least direct gap of 3.47 eV.", "Some polarisation reaches 1 per μm at 3.87 eV, but from 4.06 to 4.64 eV none does, and only at 5.23 eV do they all. The first polarisation lies along b and the last at 24° from c, 90° apart. In between, the strongest absorption falls back to 0.02 per μm, at 4.41 eV.", "Up to 10 eV, the mean ε₂, smoothed by 0.1 eV, has peaks of 3.0 at 6.0 eV and 4.0 at 7.8 eV.", "A weaker band lies below the main absorption, and the onset at 1 per μm may be either's.", "The remaining notes are on the crystal's structure and ground state.", "The magnetic order is undecided, since the lowest states are too close to rank with confidence.", "The gap depends on the order: in r²SCAN+U and on the same k-points, another state, with opposed spins and no net moment, has a gap that is 0.10 eV wider."]}, "run_times": {"this_property": ["HSE06 single point with band energies, 2 runs (12 atoms, 36 k-points, bands at 4 k-points, spin-polarised): 79 s to 2.6 min each on 16 vCPUs.", "PBEsol+U single point, 2 runs (12 atoms, 18 k-points, spin-polarised): 6 to 7 s each on 4 vCPUs (AMD EPYC).", "PBEsol+U search for the lowest filling of the orbitals (12 atoms, 18 k-points, spin-polarised, light settings): 36 s on 4 vCPUs (Intel Xeon).", "r²SCAN+U single point with independent-particle optics, 2 runs (12 atoms, 192 k-points, spin-polarised): 31 s (1 k-point for the optics, 41 empty bands) and 9.8 min (64 empty bands, k·p interpolation between the k-points) on 16 vCPUs.", "Together these used 3.8 vCPU-hours."]}}